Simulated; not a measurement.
{"formula": "ScZnGa5", "space_group": "P4/mmm", "property": "optical response and colour of a metal", "method": {"name": "r²SCAN", "program": "dft", "known_error": "In our tests on 21 metals, its reflectance near 633 nm missed the measured one by 4 percentage points in the median, but by 19 to 28 in copper, TiN and AuAl₂, and in an earlier test by 38 in VN."}, "notes": ["The spectrum is that of independent particles, without local fields or spin–orbit coupling. The free electrons' damping isn't calculated, but taken as 0.1 eV. The transitions between bands are smeared by 0.1 eV, and their lifetimes, which would smooth peaks and dips, are left out.", "A reflectance is a flat surface's at normal incidence, and the colour is that of its mirror reflection in daylight. They and ε are means over polarisations. The film is free-standing and has that mean ε, and the sunlight is AM1.5G. The sphere is far smaller than the wavelength, and a value for a range is a mean over photon energy.", "The lowest plasmon is taken as the first energy at which ε₁ rises through zero with an ε₂ under 2, or under 5 if that zero is sharp. The strongest peak of energy loss can lie far higher. Over 8 eV ε₁ often grazes zero, so the plasmon can be many eV wide, and another zero could have counted. Its energy hasn't been tested against measurement."], "values": {"unscreened_plasma_energy_of_free_electrons_eV": 6.66, "least_unscreened_plasma_energy_over_polarisations_eV": 6.54, "polarisation_of_plasmon_and_onset": "none, as they are those of the mean ε", "lowest_plasmon_eV": 14.05, "interband_onset_eV": null, "reflectance_percent": {"450 nm": 68, "550 nm": 72, "633 nm": 74, "650 nm": 74}, "permittivity_at_633_nm": {"ε1": -20, "ε2": 28}, "interband_ε2": {"0.5 eV": 102, "0.75 eV": 76, "1 eV": 52, "1.25 eV": 52, "1.5 eV": 43, "2 eV": 27, "3 eV": 16, "5 eV": 7.4}, "plasmonic_quality_−ε1/ε2_at_633_nm": 0.72, "colour_CIELAB": {"L*": 88, "a*": 0, "b*": 3, "C*": 3}, "sunlight_absorbed_by_an_opaque_piece_percent": 25, "daylight_through_a_10_nm_film_percent": 15, "width_of_hyperbolic_range_eV": 0.0, "absorption_of_a_small_sphere_in_water_um2_per_um3": {"400 to 700 nm": 10, "700 to 1350 nm": 2.4}, "mean_interband_ε2_from_800_to_2500_nm": 61}, "structure": {"cell": {"a": 4.291, "c": 6.682}, "sites": [["Sc", "1a", 0, 0, 0], ["Zn", "1b", 0, 0, 0.5], ["Ga", "1c", 0.5, 0.5, 0], ["Ga", "4i", 0, 0.5, 0.2888]], "relaxed_in": "r²SCAN", "starting_structure": "a calculated one from the Alexandria database"}, "ground_state": {"method": "r²SCAN", "program": "dft", "energy_above_hull_meV_per_atom": 89, "magnetic_order": "none"}, "notes_on_the_results": {"notes": ["The free electrons' plasma energy is 6.66 eV (6.7 across c and 6.5 along c). With the transitions between bands, the lowest plasmon lies at 14.05 eV, where the mean ε₁ rises through zero and ε₂, with the free electrons' part, is 0.20.", "The mean ε₂ of the transitions between bands is already over 1 at 0.3 eV, the lowest energy that is looked at, so no onset is given. A clear window, in which it stays under 1 just above the plasmon, is looked for only where the plasmon lies under 5 eV.", "At 633 nm, depending on the polarisation, it reflects 73% across c and 75% along c, a contrast of 2 points.", "The absorption of a small sphere of it in water has no strong, clear peak between 0.5 and 5 eV, but rises to 47 μm² per μm³ by 5 eV. The sphere's plasmon needs ε₁ near −3.5 and a small ε₂."]}, "run_times": {"this_property": ["r²SCAN single point with independent-particle optics (7 atoms, 490 k-points, 245-point k-mesh for the optics, 87 bands, k·p interpolation between the k-points): 65 s on 4 vCPUs (Intel Xeon)."]}}